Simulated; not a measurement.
{"formula": "Sc4Rh7Ge6", "space_group": "Im-3m", "property": "orbital make-up of the electronic states", "method": {"name": "r²SCAN, with Löwdin's projections of the states", "program": "our DFT code", "known_error": "In our tests on 61 crystals, our DFT code and VASP agreed within 0.05 eV on a centre and 1 point on a share nine times in ten, but another choice of orbitals often changes a share by 10 to 60% of itself, and typically moves a centre by 0.1 eV, or by 0.3 for an early metal's d and 0.7 for a metal's p."}, "notes": ["Our DFT code projects the states on free atoms' orbitals, made orthogonal by Löwdin's method, and our own script averages over energy, so counts and shares are approximate.", "A shell's centre is the mean energy of the middle 80% of its filled states, over all its element's atoms, and its marks are the means around their 10% and 90% points. Its count includes its share of the bonds, so a formally empty shell has one too.", "Energies are from the Fermi level, and states are counted down to −12 eV, or −17 for Sc 3d, Ge 4s and Ge 4p. A shell may have gaps between its marks, so its centre is a mean and needn't be a level. Weight in a distant band can pull a mark far out, and the centre too.", "Densities of states are of both spins, and are converged to about 5%, except beside narrow peaks and in dips. Those at the Fermi level are averaged over about 0.1 eV, so beside a steep edge they take in its tail.", "The rest of the states lies in shells that aren't named, such as most elements' outer s, or in no orbital, as between the atoms. Most metals' empty p shells aren't projected on, so their neighbours' counts and shares take in part of that weight.", "The d shell of Sc is wide enough to take in part of the neighbours' states, so its weight in the filled states and at the Fermi level can be too high."], "values": {"filled_shells": {"Sc 3d": {"electrons_per_atom": 1.8, "centre_eV": -2.56, "lower_mark_eV": -6.4, "upper_mark_eV": -0.4}, "Rh 4d": {"electrons_per_atom": 8.3, "centre_eV": -2.82, "lower_mark_eV": -4.9, "upper_mark_eV": -1.1}, "Ge 4s": {"electrons_per_atom": 1.4, "centre_eV": -9.22, "lower_mark_eV": -10.6, "upper_mark_eV": -4.7}, "Ge 4p": {"electrons_per_atom": 2.9, "centre_eV": -3.46, "lower_mark_eV": -5.8, "upper_mark_eV": -0.8}}, "states_at_the_fermi_level_per_eV_per_atom": 0.44, "mean_states_per_eV_per_atom_in_ranges_from_the_fermi_level": {"−1.5 to 0 eV": 0.71, "−0.3 to 0 eV": 0.51, "0 to 0.3 eV": 0.33, "0 to 1.5 eV": 0.43}, "shares_at_the_fermi_level_percent": {"Rh 4d": 38, "Sc 3d": 29, "Ge 4p": 20, "Ge 4s": 2, "the rest": 11}, "states_at_the_fermi_level_per_eV_per_atom_of_its_element": {"Sc 3d": 0.55, "Rh 4d": 0.41, "Ge 4s": 0.026, "Ge 4p": 0.25}}, "structure": {"cell": {"a": 8.122}, "sites": [["Sc", "8c", 0.25, 0.25, 0.25], ["Rh", "2a", 0, 0, 0], ["Rh", "12d", 0.25, 0, 0.5], ["Ge", "12e", 0.3152, 0, 0]], "relaxed_in": "r²SCAN", "starting_structure": "a calculated one from the Materials Project"}, "ground_state": {"method": "r²SCAN", "program": "our DFT code", "energy_above_hull_meV_per_atom": 0, "magnetic_order": "none"}, "notes_on_the_results": {"notes": ["Within 1.5 eV of the Fermi level the density of states, per eV and atom and averaged over about 0.1 eV, is highest (1.44) at −1.25 eV. It stays above half of that from −1.88 to −0.98 eV. Within 1.5 eV of the Fermi level it is lowest (0.16) at +0.60 eV."]}, "run_times": {"this_property": ["Our DFT code, r²SCAN single point with density of states (17 atoms, 6×6×6 k-mesh, 12×12×12 k-mesh for the density of states): 19 s on 16 vCPUs (AMD EPYC)."]}}